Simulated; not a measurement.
{"formula": "ZnAu2(CN)4", "space_group": "C2/c", "property": "relaxed structure and formation energy", "method": {"name": "r²SCAN", "program": "dft", "known_error": "On compounds other than oxides and halides in our tests, it missed measured formation enthalpies by 0.06 eV per atom and volumes by 1.6% on average. Its competing phases and elements may have used one too. Put on one zero, their energies agreed within 0.13 meV per atom in nine of ten, but about one magnetic run in fifty ended in another state."}, "notes": ["A learned potential took the relaxation's first steps, and DFT finished it. No distortion of lower symmetry was looked for, except any that an order of spins or orbitals brings, so the crystal may be unstable against one.", "The values with spin–orbit coupling rest on a further run, with no atom moved. All the others leave it out.", "The hull is built from a list of measured and predicted phases of these elements, in the same method. Most of those were relaxed by a learned potential and then loosely by DFT, which in a few left the potential's cell as it was.", "In our tests the cohesive energies of 22 transition metals missed by 0.4 eV per atom on average, and a compound carries its elements' errors in proportion.", "A label such as Au1 counts that element's sites, in the structure's order.", "A real form can lie above another if it is made at high pressure or temperature. DFT can also misrank two forms, as r²SCAN puts rutile above anatase, and hcp Co above bcc.", "The gap in r²SCAN is typically 20 to 30% too narrow, by our tests.", "With spin–orbit coupling a gap in r²SCAN is usually too narrow, so it needn't be nearer the real one than the gap without."], "caution": "Some of these results are doubtful; see the notes after them.", "values": {"formation_energy_eV_per_atom": 0.222, "energy_above_hull_meV_per_atom": 281, "cohesive_energy_eV_per_atom": 5.04, "band_gap_eV": 3.07, "gap_is_direct": true, "least_direct_gap_eV": 3.07, "density_g_per_cm3": 4.52, "volume_Å3_per_atom": 18.81, "magnetic_order": "none", "formation_energy_with_spin_orbit_eV_per_atom": 0.224, "band_gap_with_spin_orbit_eV": 2.88, "least_direct_gap_with_spin_orbit_eV": 2.88, "dimensions_of_bonding": 3, "is_polar": false, "nearest_neighbours_Å": {"C–N": 1.16, "Zn–N": 1.95, "Au–C": 1.97}, "neighbours": {"Zn": "4 N (2 at 1.95 and 2 at 1.96 Å) [ZnN₄ tetrahedron, angles 101 to 119°]", "Au1, Au2 and Au3": "2 C at 1.97 Å (178 to 180° apart)", "C1, C2, C3 and C4": "1 N at 1.16 Å and 1 Au at 1.97 Å (N–C–Au 175 to 178°)", "N1, N2, N3 and N4": "1 C at 1.16 Å and 1 Zn at 1.95 to 1.96 Å (C–N–Zn 157 to 162°)"}, "shortest_distances_of_other_pairs_Å": {"Au–Au": 3.32}, "lowest_mixture_of_other_formulas": [{"formula": "C", "share_of_atoms": 0.333}, {"formula": "N2", "space_group": "Pa-3", "share_of_atoms": 0.303, "formation_energy_eV_per_atom": -0.016, "structure_is_from": "the Materials Project"}, {"formula": "Au3Zn", "space_group": "Cmce", "share_of_atoms": 0.242, "formation_energy_eV_per_atom": -0.149, "structure_is_from": "the Materials Project"}, {"formula": "ZnCN2", "space_group": "I-42d", "share_of_atoms": 0.121, "formation_energy_eV_per_atom": -0.149, "structure_is_from": "the Materials Project"}], "energy_above_that_mixture_meV_per_atom": 281}, "measured": ["Measured at 293 K: a = 9.958 Å, b = 10.499 Å, c = 15.796 Å and β = 98.41° (Katz et al., Journal of the American Chemical Society, 2008; COD 4108169). The relaxed volume is 1.3% larger. In the measured cell, the relaxed fractional coordinates put every atom within 0.10 Å of its measured place.", "Measured: volume 18.57 Å³/atom (293 K, diffraction)."], "structure": {"cell": {"a": 9.993, "b": 10.683, "c": 15.686, "beta": 98.73}, "sites": [["Zn", "8f", 0.228, 0.4676, 0.2432], ["Au", "4a", 0, 0, 0], ["Au", "4c", 0.25, 0.25, 0], ["Au", "8f", 0.079, 0.3025, 0.5095], ["C", "8f", 0.0081, 0.3781, 0.0995], ["C", "8f", 0.0881, 0.0051, 0.3956], ["C", "8f", 0.1613, 0.2257, 0.6192], ["C", "8f", 0.2247, 0.3428, 0.8898], ["N", "8f", 0.0685, 0.4202, 0.1618], ["N", "8f", 0.1428, 0.0042, 0.3357], ["N", "8f", 0.2069, 0.1722, 0.681], ["N", "8f", 0.2131, 0.4003, 0.8266]], "relaxed_in": "r²SCAN", "before_relaxation": {"source": "a measured one from the Crystallography Open Database", "space_group": "C2/c", "cell": {"a": 9.958, "b": 10.499, "c": 15.796, "beta": 98.41}, "sites": [["Zn", "8f", 0.2309, 0.464, 0.2443], ["Au", "4a", 0, 0, 0], ["Au", "4c", 0.25, 0.25, 0], ["Au", "8f", 0.0805, 0.3088, 0.5088], ["C", "8f", 0.0078, 0.3808, 0.1025], ["C", "8f", 0.0858, 0.0033, 0.3944], ["C", "8f", 0.1619, 0.233, 0.6191], ["C", "8f", 0.226, 0.3432, 0.8896], ["N", "8f", 0.0694, 0.418, 0.1628], ["N", "8f", 0.1386, 0.0023, 0.3351], ["N", "8f", 0.2022, 0.1801, 0.6795], ["N", "8f", 0.2159, 0.4012, 0.8279]]}}, "notes_on_the_results": {"notes": ["The formation energy is relative to hcp Zn, fcc Au, graphite and N₂ molecules.", "Another structure of this formula, one from the Materials Project in space group P6_222, lies 8 meV per atom below the crystal. That structure has a formation energy of 0.214 eV per atom and 19.4 Å³ per atom, and is listed with 66 atoms in its primitive cell. On its own mesh of k-points, that structure's gap is 2.9 eV in r²SCAN.", "The relaxed crystal is itself among the listed phases, and the Materials Project or the COD lists a sample in its space group.", "No moments survive from a start with parallel spins.", "The band gap is direct, at the zone-boundary point k = (0.5, 0.5, 0). The valence bands are as high at the zone-boundary point k = (0.5, 0.5, −0.5), to within 0.01 eV. Here k is in the reciprocal axes of the conventional cell.", "Its band edges weren't searched for again with spin–orbit coupling, so its gap with that may be too wide."]}, "run_times": {"relaxation_and_ground_state": ["The learned potential PET-MAD, first guess at the structure, which DFT may not use (44 atoms): 17 s on 4 vCPUs (AMD EPYC).", "r²SCAN single point, 3 runs (44 atoms): from 36 s (16 k-points, spin-polarised) to 73 s (50 k-points) on 4 vCPUs, summing to 2.5 min.", "r²SCAN relaxation (44 atoms, 16 k-points, 8 steps): 67 s on 4 vCPUs (AMD EPYC 9R45).", "r²SCAN single point with band energies, 3 runs (44 atoms, 16 k-points): from 96 s (bands at 45 k-points) to 1.8 min (bands at 53 k-points) on 4 vCPUs (Intel Xeon), summing to 5.0 min.", "r²SCAN+SOC single point with band energies (44 atoms, 9 k-points, bands at 10 k-points): 24 s on 16 vCPUs (AMD EPYC).", "Together these used 42 vCPU-minutes."]}}